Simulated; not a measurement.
{"formula": "BaIn2As2", "space_group": "P2/m", "property": "electronic permittivity and Born charges", "method": {"name": "HSE06 perturbation theory, with the ions held, on the structure from r²SCAN+rVV10", "program": "dft", "known_error": "In our tests of HSE06 on 19 crystals without moments, the electronic permittivity was typically 2% from the measured one, and at worst 35% too low."}, "notes": ["The structure's stability wasn't tested in HSE06."], "caution": "Some of these results are doubtful; see the notes after them.", "values": {"electronic_permittivity": null, "refractive_index": null, "principal_refractive_indices": null, "birefringence": null, "reflectance_below_the_gap": null, "electronic_polarisability_Å3_per_formula_unit": null, "electronic_permittivity_tensor": null, "born_charges_e": null}, "structure": {"cell": {"a": 10.304, "b": 4.31, "c": 13.369, "beta": 95.61}, "sites": [["Ba", "1a", 0, 0, 0], ["Ba", "1g", 0.5, 0, 0.5], ["Ba", "2n", 0.1855, 0.5, 0.2859], ["In", "2m", 0.1157, 0, 0.569], ["In", "2m", 0.3936, 0, 0.0582], ["In", "2n", 0.2023, 0.5, 0.833], ["In", "2n", 0.4125, 0.5, 0.7231], ["As", "2m", 0.0558, 0, 0.7639], ["As", "2m", 0.4274, 0, 0.2611], ["As", "2n", 0.2333, 0.5, 0.0347], ["As", "2n", 0.2702, 0.5, 0.5376]], "relaxed_in": "r²SCAN+rVV10", "starting_structure": "a calculated one from the Open Quantum Materials Database"}, "ground_state": {"method": "r²SCAN+rVV10", "program": "dft", "energy_above_hull_meV_per_atom": 0, "magnetic_order": "none"}, "notes_on_the_results": {"notes": ["The numbers that follow are only as calculated, and are too unsure to count as results. The response to a field didn't converge with the k-points of our usual mesh, and no finer one was run.", "Electronic permittivity ε∞, with the ions held: 10.58 along b, and from 10.30 to 11.00 in the plane of a and c, with a mean of 10.63. Well below the gap and above the vibrations, the mean gives a refractive index of 3.260, and the birefringence is 0.108.", "Born charges in e, as means over directions, with their range over an element's sites: Ba +2.63 to +3.11, In +1.83 to +2.11, As −3.43 to −3.27.", "Where the gap without exact exchange is narrow or closed, as it is here, HSE06's electronic permittivity can be far off.", "The remaining notes are on the crystal's structure and ground state.", "In r²SCAN+rVV10, a gap as narrow as this crystal's is often half the real one, or less."]}, "run_times": {"this_property": ["HSE06 single point (20 atoms, 16 k-points): 50 s on 16 vCPUs (Intel Xeon).", "HSE06 DFPT permittivity and Born charges with their ground state (20 atoms, 16 k-points): 40 min on 32 vCPUs (Intel Xeon).", "Together these used 21 vCPU-hours."]}}